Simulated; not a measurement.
{"formula": "CdZnTe2", "space_group": "Cm", "property": "doping limits", "method": {"name": "r²SCAN+rVV10 supercells of the charged native defects, at one k-point, corrected for their size, and set against HSE06's band edges", "program": "VASP 6.6.1, with our DFT code for the band edges and the permittivity, and pydefect 0.10.1 for the correction", "known_error": "Where two crystals' limits differed by 0.75 eV or more, the one with the lower value had reached the higher measured carrier density in 26 of 26 p-type pairs, mostly against three oxides, and 36 of 47 n-type ones, and in wide gaps the limits can be too hopeful by 0.7 eV or more."}, "notes": ["A limit is the Fermi level at which the first of these native defects costs nothing, and says nothing of whether a dopant dissolves or is shallow.", "The remaining notes are on the crystal's structure and ground state.", "The gap in r²SCAN+rVV10 is typically 20 to 30% too narrow, by our tests.", "With spin–orbit coupling a gap in r²SCAN+rVV10 is usually too narrow, so it needn't be nearer the real one than the gap without."], "caution": "Some of these results are doubtful; see the notes after them.", "structure": {"cell": {"a": 14.74, "b": 4.433, "c": 7.747, "beta": 99.74}, "sites": [["Cd", "2a", 0, 0, 0], ["Cd", "2a", 0.2449, 0, 0.7371], ["Zn", "2a", 0.4938, 0, 0.4858], ["Zn", "2a", 0.7488, 0, 0.2468], ["Te", "2a", 0.1938, 0, 0.0712], ["Te", "2a", 0.4383, 0, 0.7911], ["Te", "2a", 0.6753, 0, 0.5347], ["Te", "2a", 0.9306, 0, 0.3174]], "relaxed_in": "r²SCAN+rVV10", "starting_structure": "a calculated one from the Alexandria database"}, "values": {"host_band_gap_eV": 1.83, "p_type_limit_above_valence_band_eV": -0.45, "n_type_limit_below_conduction_band_eV": 0.1, "growth_for_these_limits": "the best for each doping"}, "ground_state": {"method": "r²SCAN+rVV10", "program": "our DFT code", "energy_above_hull_meV_per_atom": 8, "magnetic_order": "none"}, "notes_on_the_results": {"notes": ["The limits are from vacancies of Cd, Zn and Te; interstitial Cd, Zn and Te; the antisites Te on Cd, Te on Zn, Cd on Te and Zn on Te. Of the sites of Te, only three were calculated. Net charges are in brackets, with any spin. With its electrons paired, each is taken at its usual charges, or, if it has none, at growing charges of both signs, up to one that is too great for it, and beyond 4 only as far as its ions' full charges lead. Unpaired electrons are tried where one of those states has a level for them. A listed state needn't be the defect's stable one anywhere in the gap, and at a high charge may include carriers that the host traps beside it. The supercell has 48 atoms, and its images lie 11.8 Å apart. There, at one mean-value k-point, away from Γ, VASP relaxed 91 defect structures with PBEsol, and then, with r²SCAN+rVV10, each defect's best at each charge that it held. A relaxation stops, often at its first step in the second functional, once it is predicted to gain under 4 meV more in the first or 8 meV in the second, and that gain is counted. One that runs out of steps may have up to 50 meV left. The size correction (after Kumagai and Oba) uses a static permittivity of 10.5 to 10.6 by axis.", "Aligned by the mean electrostatic potential, HSE06's valence-band top lies 0.24 eV below r²SCAN+rVV10's, and its conduction-band bottom 0.20 eV above r²SCAN+rVV10's, whose gap is 1.39 eV with the supercell's settings. These values leave out spin–orbit coupling, which narrows the ground state's gap by 0.25 eV. The chemical potentials are bounded by the crystal's competing phases, calculated in our DFT code with r²SCAN+rVV10 at 0 K. Any lower form of its own formula is ignored. These energies put the crystal 8 meV per atom above its competing phases of other formulas, which is within the functional's error, so it is taken as level with them, which narrows the chemical potentials' range or fixes them.", "p-type limit: −0.45 eV, counted from the valence-band top into the gap, and so inside the band. Only with the Fermi level there would interstitial Cd (2+) and Te on Zn (2+) cost nothing. This is with chemical potentials, counted from the elements at 0 K, of −0.97 eV for Cd, −1.00 eV for Zn and −0.06 eV for Te, in equilibrium with solid CdTe from the Materials Project and solid ZnTe from the Materials Project.", "In that growth, with the Fermi level at the valence-band top, the formation energies, in the order in which the donors would pin it, are 0.90 eV for interstitial Cd (2+), 0.90 eV for Te on Zn (2+), 0.94 eV for interstitial Zn (2+), 0.99 eV for Te on Cd (2+), 1.43 eV for the Te vacancy (2+), 0.97 eV for Te on Zn (+, spin 1/2), 1.04 eV for Te on Cd (+, spin 1/2), 2.30 eV for Cd on Te (2+), 2.91 eV for Zn on Te (2+), 1.96 eV for interstitial Cd (+, spin 1/2), 2.01 eV for interstitial Zn (+, spin 1/2), 2.33 eV for the Te vacancy (+, spin 1/2), 3.06 eV for Cd on Te (+, spin 1/2) and 3.44 eV for Zn on Te (+, spin 1/2). Interstitial Cd (2+) has 4 Te at 2.85 Å, 4 Cd at 3.20 to 3.32 Å and 2 Zn at 3.29 to 3.35 Å.", "n-type limit: 0.10 eV, counted from the conduction-band bottom into the gap. With the Fermi level there, the Zn vacancy (2−) costs nothing. By HSE06's edges that is too near the edge to tell whether n-type doping is hindered. This is with chemical potentials, counted from the elements at 0 K, of 0.00 eV for Cd, −0.03 eV for Zn and −1.03 eV for Te, in equilibrium with elemental Cd, solid CdTe from the Materials Project and solid ZnTe from the Materials Project.", "In that growth, with the Fermi level at the conduction-band bottom, the formation energies, in the order in which the acceptors would pin it, are −0.20 eV for the Zn vacancy (2−), −0.10 eV for the Cd vacancy (2−), 0.80 eV for the Te vacancy (2−), 1.55 eV for Zn on Te (2−), 1.68 eV for Cd on Te (2−), 3.51 eV for Zn on Te (4−), 2.70 eV for Cd on Te (3−, spin 1/2), 3.66 eV for Cd on Te (4−), 2.93 eV for Zn on Te (3−, spin 1/2), 1.17 eV for the Zn vacancy (−, spin 1/2), 1.17 eV for the Te vacancy (−, spin 1/2), 1.25 eV for the Cd vacancy (−, spin 1/2), 1.61 eV for Cd on Te (−, spin 1/2), 1.66 eV for Zn on Te (−, spin 1/2) and 3.21 eV for interstitial Te (−, spin 1/2). Where a defect costs more at a greater charge, by these energies it never takes that charge with the Fermi level in the gap. For interstitial Te (2−) there is only a rough estimate from PBEsol, by which it would pin the Fermi level later. Around the Zn vacancy (2−), its 4 nearest Te (at first 2.63 to 2.66 Å away) move about 0.2 Å inwards.", "Te on Cd (4+), Te on Cd (3+), Te on Zn (4+), Te on Zn (3+), Cd on Te (4+), Cd on Te (3+), Zn on Te (4+) and Zn on Te (3+) are left out, since each doesn't hold that charge here, and takes electrons from the valence band or from distant atoms. Whether a defect holds a charge was tested only in PBEsol or r²SCAN, so a state that is left out might be held with the Fermi level between r²SCAN's band edge and HSE06's. The p-type limit lies beyond r²SCAN's own band edge, so such a state could pin the Fermi level sooner. A hole or an electron in a wide orbital that is made of a band's own states is taken to move with that band's edge from r²SCAN to HSE06. The formation energies above include that change, which is 0.24 eV for the Cd vacancy (−, spin 1/2), 0.24 eV for the Zn vacancy (−, spin 1/2) and 0.20 eV for Zn on Te (3−, spin 1/2).", "Another form of this crystal is 4 meV per atom lower, so this one may be unstable to a distortion that this supercell can't hold."]}, "run_times": {"this_property": ["Our DFT code, r²SCAN single point, 2 runs (8 atoms): 8 s (36 k-points) and 20 s (160 k-points) on 4 vCPUs (AMD EPYC).", "Our DFT code, r²SCAN single point with band energies, 3 runs (8 atoms): from 9 s (36 k-points, bands at 11 k-points) to 29 s (36 k-points, bands at 100 k-points) on 4 vCPUs (AMD EPYC), summing to 56 s.", "Our DFT code, HSE06 single point (8 atoms, 72 k-points): 2.2 min on 16 vCPUs (AMD EPYC).", "Our DFT code, r²SCAN DFPT Γ-point phonons, permittivity and Born charges with their ground state (8 atoms, 96 k-points, 432-point k-mesh for the density and further k-points of its own for the field's response): 3.7 min on 16 vCPUs (AMD EPYC).", "pydefect, finite-size charge corrections, 121 runs: 2 to 4 s each on 4 vCPUs, summing to 4.8 min.", "Its runs, timed or not, include those on the perfect crystal, and any on an element, but not those behind its hull of competing phases."]}}